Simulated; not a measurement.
{"formula": "YZr2Co2", "space_group": "I4/mmm", "property": "altermagnetism and spin splitting", "method": {"name": "r²SCAN", "program": "dft", "known_error": "Its classing of a given order agreed with a second analysis for all 137 antiferromagnets in our tests, so it is as sure as the calculated order and structure."}, "notes": ["The remaining notes are on the crystal's structure and ground state.", "r²SCAN puts the magnetic metals Cr, Fe and Co too low in energy beside many of their compounds, so one that has been made can seem unstable, most of all where that element is among its competing phases."], "caution": "The crystal's structure or ground state is in some doubt; see the notes after the results.", "values": {"is_altermagnet": false, "largest_spin_moment_within_a_sphere_μB": 0.56}, "structure": {"cell": {"a": 4.409, "c": 10.068}, "sites": [["Y", "2a", 0, 0, 0], ["Zr", "4d", 0, 0.5, 0.25], ["Co", "4e", 0, 0, 0.3912]], "relaxed_in": "r²SCAN", "starting_structure": "a calculated one from the Alexandria database"}, "ground_state": {"method": "r²SCAN", "program": "dft", "energy_above_hull_meV_per_atom": 156, "magnetic_order": "antiferromagnetic", "kind_of_order_is_decided_in_this_method": false}, "notes_on_the_results": {"notes": ["In the calculated order, spins are parallel out to 2.19 Å, and opposed in all of the Co–Co pairs at 4.22 Å and in none at 4.41 Å. The real crystal's pattern can be another.", "It isn't an altermagnet, since a translation takes one spin's atoms to the other's, which makes the two spins' bands the same at every k-point. None of the orders that were searched is one.", "The remaining notes are on the crystal's structure and ground state.", "The magnetic order is undecided, since the lowest states are too close to rank with confidence. DFT often gives a metal weak moments that the real one lacks, so this one's may not be real."]}}